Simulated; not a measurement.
{"formula": "ZnO", "space_group": "R3m", "property": "infrared spectrum", "method": {"name": "r²SCAN, from the harmonic vibrations at Γ and the Born charges", "program": "dft", "known_error": "In our tests of r²SCAN on 200 measured infrared and Raman lines of 41 crystals, half of the frequencies were within 1.6% and nine in ten within 7%, soft ones worst, but no intensity was compared with a measurement."}, "notes": ["By symmetry, the optical modes are 5A1 + 5E, seen in both Raman and infrared spectra.", "Only a few kinds of bond are examined in naming a mode's motion, so it may also stretch others.", "The lines are at their harmonic, transverse frequencies. Stability away from Γ wasn't calculated. Intensities are areas, averaged over directions and for a mole of the formula as it's written. A relative one has the largest as 100. Brackets give the direction of the field that is absorbed. Only the main shares of the kinetic energy are given.", "The remaining notes are on the crystal's structure and ground state.", "The gap of an oxide of Zn, Cd, In or tetravalent Sn in r²SCAN is often half the real one."], "values": {"infrared_active_lines": 10, "strongest_line_cm-1": 395, "its_intensity_km_per_mol": 666, "total_intensity_km_per_mol": 1011, "highest_polar_longitudinal_frequency_cm-1": 564, "lines": [{"frequency_cm-1": 79, "symmetry": "E (⊥ c)", "relative_intensity": 0, "raman_active": true, "kinetic_energy": "Zn 85%, O 15%"}, {"frequency_cm-1": 82, "symmetry": "E (⊥ c)", "relative_intensity": 0, "raman_active": true, "kinetic_energy": "Zn 85%, O 15%"}, {"frequency_cm-1": 227, "symmetry": "A1 (∥ c)", "relative_intensity": 0, "raman_active": true, "kinetic_energy": "Zn 93%"}, {"frequency_cm-1": 227, "symmetry": "A1 (∥ c)", "relative_intensity": 0, "raman_active": true, "kinetic_energy": "Zn 93%"}, {"frequency_cm-1": 381, "symmetry": "A1 (∥ c)", "relative_intensity": 52, "raman_active": true, "kinetic_energy": "O 80%, Zn 20%", "motion": "stretches Zn–O"}, {"frequency_cm-1": 395, "symmetry": "E (⊥ c)", "relative_intensity": 100, "raman_active": true, "kinetic_energy": "O 80%, Zn 20%", "motion": "stretches Zn–O"}, {"frequency_cm-1": 420, "symmetry": "E (⊥ c)", "relative_intensity": 0, "raman_active": true, "kinetic_energy": "O 85%, Zn 15%", "motion": "stretches Zn–O"}, {"frequency_cm-1": 422, "symmetry": "E (⊥ c)", "relative_intensity": 0, "raman_active": true, "kinetic_energy": "O 85%, Zn 15%", "motion": "stretches Zn–O"}, {"frequency_cm-1": 550, "symmetry": "A1 (∥ c)", "relative_intensity": 0, "raman_active": true, "kinetic_energy": "O 93%", "motion": "stretches Zn–O"}, {"frequency_cm-1": 553, "symmetry": "A1 (∥ c)", "relative_intensity": 0, "raman_active": true, "kinetic_energy": "O 93%", "motion": "stretches Zn–O"}]}, "measured": ["Measured on ZnO (P63mc): zone-centre LO phonon 72 meV (approximate).", "Measured on ZnO (phase not stated): zone-centre LO phonon 581 cm⁻¹ (single crystal, 2 K, photoluminescence peak spacing).", "Measured on ZnO (wurtzite, P63mc): zone-centre LO phonon 579 cm⁻¹ (A1, Raman)."], "structure": {"cell": {"a": 3.229, "c": 23.531}, "sites": [["Zn", "3a", 0, 0, 0], ["Zn", "3a", 0, 0, 0.2221], ["Zn", "3a", 0, 0, 0.4444], ["O", "3a", 0, 0, 0.0839], ["O", "3a", 0, 0, 0.3062], ["O", "3a", 0, 0, 0.5283]], "relaxed_in": "r²SCAN", "starting_structure": "a calculated one from the Open Quantum Materials Database"}, "ground_state": {"method": "r²SCAN", "program": "dft", "energy_above_hull_meV_per_atom": 0, "magnetic_order": "none"}, "notes_on_the_results": {"notes": ["The Born charges, as means over directions and each element's atoms, are 2.11 for Zn and −2.11 for O."]}, "run_times": {"this_property": ["r²SCAN DFPT Γ-point phonons, permittivity and Born charges with their ground state (6 atoms, 432 k-points, 1,024-point k-mesh for the density and further k-points of its own for the field's response): 48 s on 16 vCPUs (AMD EPYC)."]}}